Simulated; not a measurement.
{"step": "Hf(NH)Br2* → Hf(NH)Br* + Br*", "face": "HfN(100)", "about": "Part of a network of reactions for the thermal atomic layer deposition of HfN on itself. The slab was cut from the crystal at rev-vdW-DF2's lattice (a = 4.529 Å), and is 6.9 Å thick, with its lowest 50% of atoms held and Hf and N outermost. In rev-vdW-DF2 it had the lowest surface energy of 6 endings with the film's own formula, of 6 low-index faces that aren't polar, each in its smallest cell. In rev-vdW-DF2's tests of this slab with Cl, CO and an adatom, a finer k-mesh than the energies' moved an energy of adsorption by up to 0.02 eV (1.1%), a wider cell (where the site was the same) by 0.01 eV (0.6%), and more held layers by 0.07 eV (3.0%), where the percentages are of those energies' mean size. Its low work function can bring the program's warning of density in the vacuum, but 7.5 Å more vacuum moved the energies of NH₃, NH₂ and Br by at most 0.001 eV (0.1% of their binding). Vibrations are taken on a rigid slab, so by the reduced mass the stretch of a bond to one of its N, other than H's, can be a quarter or more too low.", "method": "Plane-wave PAW DFT in our DFT code. rev-vdW-DF2 made the structures and vibrations, from starts that learned potentials proposed, and r²SCAN+rVV10, optB88-vdW and RPBE are single points on those structures. optB88-vdW is close kin to rev-vdW-DF2, so their agreement shows little, and RPBE has no dispersion, so it binds large fragments too weakly. A star marks what is adsorbed. Each fragment is alone in its cell on a clean face, where a film that grows is crowded and rough. Energies are electronic, with no zero-point energy unless they say so. The slab is Hf40N40, with its lowest 40 atoms held, in a cell of 1.03 nm² by 22.5 Å, with a dipole correction. Its k-mesh is 2×2 shifted for structures and 3×3 for energies, which are extrapolated from a Gaussian smearing of 0.2 eV. Each energy had a search for lower electronic states. rev-vdW-DF2's also tested for a magnet, and the other methods have spin only where it found one. Wavenumbers are with the slab held still, so by the reduced mass the stretch of a bond to one of its atoms is too low, by up to about half where that atom is much the lighter. Reactants and products are each at their lowest found, and apart, from runs that aren't among those timed here. Atoms count as bonded within 1.22 times the sum of their covalent radii plus 0.1 Å, and hollows of different stacking aren't told apart.", "search": "The learned potential PET-MAD began 18 scans and 40 guesses with the bonds half made, and refined the lowest, which it also tried at 24 other places. Another learned potential climbed from 32 copies of the lowest tops. DFT tried 1 of the lowest paths, and a lower one may exist. Moves between sites and conformers are taken to be faster than the step. One calculator jumped between all these structures, which is the likely cause of any warning on its trajectory's energy.", "known_errors": ["Against 15 barriers of small molecules on Ru, Rh, Ir and NiAl, derived from measurements (three are those of functionals that match molecular beams, one of them RPBE), the mean absolute error was 0.41 eV (46% of the mean size) in rev-vdW-DF2, 0.50 (55%) in r²SCAN+rVV10, 0.35 (39%) in optB88-vdW and 0.16 (18%) in RPBE. On average rev-vdW-DF2 put the 7 from the gas 0.56 eV (77%) too low, the 5 splittings on the surface 0.29 eV (31%) too low and the 3 recombinations 0.28 eV (22%) too high. In rev-vdW-DF2, 29 differences between them of over 0.2 eV (0.87 on average) were 58% off, and 86% had the right sign. So rev-vdW-DF2 missed our pass mark (0.2 eV and 25%, with differences under 50% off and 85% right in sign). RPBE met it. Trends between faces are barely tested. No measured case had a halogen, a precursor or a large ligand, or was on Mo or a silicide.", "In all 26 whole reactions that were checked against tabulated enthalpies (of metal halides, carbonyls and RuO₄), all four methods put the way from the gaseous precursor to the film too far uphill, by a mean 1.6 to 1.9 eV a molecule (47% to 57% of the mean size). Their spread doesn't show this error, and how it's shared among the steps is unknown.", "A random 162 steps were searched again on PET-MAD alone, about three times as hard and from another seed. In rev-vdW-DF2 its top was over 0.1 eV lower (about 14% of a typical barrier) in 24, and that much higher in 11. Only 10 of the lower ones were converged saddles that lead to the products, and those were at most 0.5 eV lower.", "As a test of the program alone, VASP made r²SCAN+rVV10 single points on the same structures for 1099 steps of smaller fragments without spin. Its barriers differed from our DFT code's by a mean 0.004 eV (0.6% of their mean size), and by at most 0.03."], "outcome": "The top is a saddle that was converged on DFT's forces, with a negative curvature along its mode. DFT relaxations from its two sides gave the structures before and after it. Those could stop at 0.05 eV/Å, so either may be a shelf and no true minimum.", "top_above_the_reactants_eV": {"rev-vdW-DF2": 0.41, "r²SCAN+rVV10": 0.34, "optB88-vdW": 0.34, "RPBE": 0.4, "range": "0.07 eV, 19% of their mean size (0.07 eV without RPBE)"}, "reaction_energy_eV": {"rev-vdW-DF2": 0.0, "r²SCAN+rVV10": -0.16, "optB88-vdW": -0.09, "RPBE": -0.21, "range": "0.21 eV, 183% of their mean size (0.16 eV without RPBE)", "signs": "too near zero to tell"}, "rates": {"about": "By transition-state theory, at kT/h over the highest in free energy of the top and the two sides, with no tunnelling, diffusion or count of equivalent paths. Where two fragments meet, a constant is per site, and is to be multiplied by both coverages. The adsorbate's atoms vibrate harmonically on a rigid slab, with imaginary modes and those under 50 cm⁻¹ raised to that, which understates the entropy of what is loosely bound.", "°C": [200, 300, 400], "forward": {"rev-vdW-DF2_zero_point_change_to_the_top_eV": 0.0, "rev-vdW-DF2_prefactor_over_the_top_at_300_°C_per_s": "2.1e+12", "log10_rate_constant_per_s": {"rev-vdW-DF2": [8.0, 8.7, 9.3], "r²SCAN+rVV10": [8.7, 9.4, 9.8], "optB88-vdW": [8.7, 9.3, 9.8], "RPBE": [8.1, 8.8, 9.4], "range": [0.7, 0.7, 0.5], "range_without_RPBE": [0.7, 0.7, 0.5]}}, "backward": {"rev-vdW-DF2_zero_point_change_to_the_top_eV": 0.0, "rev-vdW-DF2_prefactor_over_the_top_at_300_°C_per_s": "1.2e+12", "log10_rate_constant_per_s": {"rev-vdW-DF2": [7.7, 8.4, 9.0], "r²SCAN+rVV10": [6.7, 7.6, 8.3], "optB88-vdW": [7.5, 8.3, 8.9], "RPBE": [5.6, 6.7, 7.5], "range": [2.1, 1.7, 1.5], "range_without_RPBE": [1.0, 0.8, 0.7]}}}, "in_rev-vdW-DF2": {"apart": {"Hf(NH)Br2*": "Hf to 4 Hf and 1 N; Br to 1 Hf (×2); N to 1 Hf", "Hf(NH)Br*": "Hf to 4 Hf and 1 N; Br to 1 Hf; N to 1 Hf", "Br*": "Br to 1 Hf"}, "along_the_path": {"before": {"eV_against_the_top_on_the_structures_mesh": -0.3, "parting_Hf1–Br3_Å": 2.73, "bonded": "Hf to 4 Hf and 1 N; Br to 1 Hf (×2); N to 1 Hf"}, "top": {"eV_against_the_top_on_the_structures_mesh": 0.0, "parting_Hf1–Br3_Å": 3.49, "bonded": "Hf to 4 Hf and 1 N; Br to 1 Hf; Br to 2 Hf; N to 1 Hf"}, "after": {"eV_against_the_top_on_the_structures_mesh": -0.29, "parting_Hf1–Br3_Å": 5.25, "bonded": "Hf to 4 Hf and 1 N; Br to 1 Hf (×2); N to 1 Hf"}}, "at_the_top": {"bonds_to_the_slab_Å": {"Hf1–N(s)": [2.07], "Hf1–Hf(s)": [3.06, 3.08, 3.18, 3.24], "Br2–Hf(s)": [2.83], "Br3–Hf(s)": [2.79, 3.23], "N4–Hf(s)": [2.12]}, "own_bonds_Å": {"Hf1–Br2": 2.69, "Hf1–N4": 1.98, "N4–H5": 1.02}, "bader_charge_e": -1.08, "bader_charges_e": {"Hf1": 1.43, "Br2": -0.69, "Br3": -0.7, "N4": -1.47, "H5": 0.36}, "work_function_eV": {"clean": 2.87, "with_it": 3.8}, "d_band_centre_of_the_bonded_atoms_when_clean_eV": 1.44, "largest_move_of_a_slab_atom_Å": 0.26, "wavenumbers_cm-1": "46i 49 59 73 79 103 136 151 154 192 421 428 584 638 3436", "structure_Å": "Hf1 0.00 0.00 2.09; Br2 2.30 -1.21 2.76; Br3 2.23 2.65 2.53; N4 -1.73 0.96 2.21; H5 -2.37 1.32 2.92; Hf(s) 1.14 2.19 0.00; Hf(s) 2.14 -0.96 -0.05; Hf(s) -2.03 1.14 0.11; Hf(s) -0.99 -2.01 -0.02; N(s) 0.06 0.11 0.03; Hf(s) 4.09 3.13 -0.07"}}, "run_times": ["a search for a fragment's poses with the learned potential PET-MAD (85 atoms): 314 s on 16 vCPUs (Intel Xeon).", "a search for a step's saddles with the learned potential PET-MAD (85 atoms): 807 s on 16 vCPUs (AMD EPYC).", "rev-vdW-DF2 search for a saddle and its ends in our DFT code, with the learned potential PET-MAD choosing the steps (85 atoms): 496 s on 16 vCPUs (Intel Xeon).", "rev-vdW-DF2 relaxation of a slab in our DFT code (80 atoms): 41 s on 16 vCPUs (AMD EPYC).", "rev-vdW-DF2 single point on a slab in our DFT code, with a search for lower electronic states, 3 runs (80 to 85 atoms): 29 to 650 s each on 16 vCPUs (AMD EPYC, Intel Xeon).", "r²SCAN+rVV10 single point on a slab in our DFT code, with a search for lower electronic states, 2 runs (80 to 85 atoms): 351 to 399 s each on 16 vCPUs (Intel Xeon).", "optB88-vdW single point on a slab in our DFT code, with a search for lower electronic states, 2 runs (80 to 85 atoms): 125 to 164 s each on 16 vCPUs (AMD EPYC, Intel Xeon).", "RPBE single point on a slab in our DFT code, with a search for lower electronic states, 2 runs (80 to 85 atoms): 51 to 114 s each on 16 vCPUs (AMD EPYC, Intel Xeon).", "searches for saddles and their ends with a learned potential, and not DFT (85 atoms): 34 s on one shared H100.", "rev-vdW-DF2 force constants of an adsorbate by finite differences in our DFT code (85 atoms): 1,143 s on 16 vCPUs (Intel Xeon)."]}